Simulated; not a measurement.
{"material": "amorphous Si₇₉B₂₁ oxide", "family": "silicate glasses and oxynitrides", "design": {"base": "Si", "second": "B", "second_percent": 21, "third": null, "third_percent": 0, "fourth": null, "fourth_percent": 0, "nitrogen": 0}, "nominal_atomic_percent": {"B": 7.25, "O": 65.46, "Si": 27.29}, "method": "One cell of this glass, which learned potentials quenched from the melt and DFT then relaxed. One cell's values scatter about the glass's. Springs kept the hot anions from pairing. So fast a quench leaves more disorder than a real glass has, and the composition may really crystallise or unmix. VASP then calculated the cells in r²SCAN+rVV10 at one k-point, without spin. A cell counts as relaxed if no force is over 0.15 eV/Å. A learned potential proposes how the ions follow a strain or a field, and directions in which it slides are pinned. That can leave one cell's modulus a fifth too high. The moduli are Voigt's averages, an upper bound. Neighbours are counted within 1.32 times the cation's usual distance to its three nearest anions, and their means are over the cations. The mean bond length averages each kind of bond's median. The formation energy is from the elements' crystals and molecules, whose runs had their own cutoff and k-meshes, with no correction. The electrons' responses are plain r²SCAN's. The spectrum is of independent electrons on a finer mesh, with the empty bands raised by HSE06's shift. Tauc's line is fitted where α is 30,000 to 200,000 per cm, and no gap is given where it ends well below the cells' lowest transitions. The index is at 633 nm, from ε∞ in a finite field, with that spectrum's dispersion.", "check_against_measurements": {"summary": "Against measurements on dense films and bulk glasses of oxides and oxynitrides, this method's mean error, and its root-mean-square error in a change, were: density 1% low and 5% (45 cases); Young's modulus 18% low and 21% (29 cases); index 1% high and 3% (34 cases); dielectric constant κ 3% low and 37% (76 cases); Tauc gap 13% low and 23% (31 cases, and 1 with no value). Over amorphous materials of all sorts, they were 1% high and 2% for 50 bond lengths, and 1% high and 13% for 53 coordination numbers. No formation energy or thermal conductivity was compared.", "properties": {"density": {"bar": "met", "least_change_taken_as_resolved": "12%"}, "Young's modulus": {"bar": "missed, with an error in a change of 21% (23% among films), against a bar of 11% and 64% for predicting no change", "least_change_taken_as_resolved": "26%"}, "refractive index": {"bar": "missed, with an error in a change of 4.1% among films, against a bar of 3.5% and 19% for predicting no change", "least_change_taken_as_resolved": "7%"}, "dielectric constant κ": {"bar": "missed, with an error in a change of 37% (45% among films), against a bar of 15% and 90% for predicting no change", "least_change_taken_as_resolved": "57%"}, "Tauc gap": {"bar": "missed, with an error in a change of 23%, against a bar of 9% and 39% for predicting no change", "least_change_taken_as_resolved": "26%"}, "mean bond length": {"bar": "missed, with an error in a change of 2.7% among films, against a bar of 2% and 22% for predicting no change", "least_change_taken_as_resolved": "4%"}, "mean coordination number": {"bar": "missed, with an error in a change of 13% (15% among films), against a bar of 10% and 69% for predicting no change", "least_change_taken_as_resolved": "17%"}}}, "caution": "Some of these results are doubtful; see the notes after them.", "atoms_in_the_cell": {"B": 8, "O": 66, "Si": 27}, "density_g_per_cm3": 2.05, "youngs_modulus_gpa": 44.065, "mean_coordination": 3.743, "mean_bond_length_angstrom": 1.573, "formation_energy_ev_per_atom": -2.866, "static_dielectric_constant": 3.517, "refractive_index": 1.443, "tauc_gap_ev": 8.413, "bulk_modulus_gpa": 25.775, "shear_modulus_gpa": 18.133, "electronic_dielectric_constant": 2.06, "hse06_gap_between_levels_at_gamma_ev": 7.275, "failures": [], "structure_from_the_learned_potential": {"cubic_cell_side_angstrom": 11.551, "positions_angstrom": {"B": [[0.439, 0.216, 0.52], [10.997, 9.728, 4.864], [1.902, 9.736, 4.693], [4.177, 3.011, 0.341], [2.354, 3.654, 1.803], [10.811, 5.895, 11.232], [10.03, 2.934, 4.437], [0.413, 8.19, 7.964]], "O": [[9.693, 0.574, 7.309], [6.07, 5.028, 10.612], [0.724, 6.043, 2.946], [5.097, 5.215, 8.193], [0.384, 5.707, 6.423], [7.757, 5.166, 8.664], [2.692, 5.639, 9.482], [4.866, 0.684, 8.944], [6.219, 2.989, 8.888], [9.769, 6.732, 3.312], [4.213, 7.596, 8.831], [5.115, 8.164, 5.012], [11.449, 8.162, 1.762], [2.022, 10.488, 5.817], [10.318, 5.987, 0.943], [0.043, 8.923, 7.063], [4.209, 9.893, 10.062], [1.832, 3.625, 7.146], [4.051, 10.387, 7.415], [3.022, 9.42, 3.953], [1.07, 0.604, 10.923], [8.397, 0.271, 9.557], [4.228, 2.629, 10.585], [0.077, 1.071, 1.511], [7.649, 7.68, 4.514], [9.949, 8.864, 4.877], [6.367, 10.054, 8.633], [10.315, 2.783, 3.118], [6.167, 5.975, 1.469], [7.86, 3.979, 0.723], [2.974, 2.815, 0.945], [2.957, 6.031, 6.933], [10.275, 4.118, 5.071], [4.867, 8.172, 2.4], [0.182, 10.44, 0.673], [0.257, 1.715, 6.093], [10.012, 5.723, 10.133], [0.781, 7.409, 8.924], [8.782, 1.483, 0.313], [3.125, 6.86, 3.839], [0.659, 9.33, 4.313], [6.403, 1.299, 10.932], [7.505, 10.686, 0.249], [5.12, 7.785, 11.372], [9.494, 6.453, 5.931], [0.73, 1.711, 8.643], [2.541, 7.903, 10.82], [9.08, 3.333, 9.986], [7.006, 9.937, 5.957], [8.839, 9.739, 8.034], [5.241, 3.54, 1.021], [10.513, 3.325, 0.619], [9.364, 9.904, 2.07], [2.126, 4.696, 4.769], [0.631, 6.028, 11.105], [1.775, 10.873, 8.538], [7.246, 8.326, 1.294], [2.688, 1.16, 6.951], [10.871, 11.013, 9.352], [9.566, 8.927, 11.487], [1.09, 3.387, 2.211], [10.05, 4.519, 7.734], [6.933, 7.886, 7.108], [10.777, 11.045, 5.141], [9.481, 1.868, 5.088], [2.951, 4.789, 2.265]], "Si": [[9.253, 7.443, 4.664], [6.3, 4.605, 9.071], [5.436, 1.905, 9.798], [2.629, 11.1, 7.152], [7.342, 9.44, 7.505], [8.301, 9.444, 0.882], [9.245, 4.701, 9.12], [4.04, 8.305, 10.3], [4.039, 8.175, 3.793], [10.431, 0.851, 5.908], [9.47, 11.146, 8.561], [1.841, 5.013, 6.322], [11.284, 2.611, 1.857], [10.981, 6.696, 2.259], [0.736, 0.26, 9.374], [10.405, 5.173, 6.288], [2.198, 5.622, 3.443], [1.671, 6.728, 10.12], [6.616, 8.373, 5.543], [9.027, 3.064, 0.04], [10.635, 9.384, 1.135], [5.828, 7.553, 1.261], [4.879, 10.634, 8.78], [7.798, 0.513, 11.024], [1.377, 2.088, 7.198], [3.774, 6.108, 8.331], [6.371, 4.627, 0.596]]}}, "structure_relaxed_by_dft": {"cubic_cell_side_angstrom": 11.548, "positions_angstrom": {"B": [[0.445, 0.219, 0.533], [10.981, 9.738, 4.838], [1.894, 9.731, 4.686], [4.176, 3.019, 0.324], [2.352, 3.666, 1.789], [10.804, 5.886, 11.243], [10.021, 2.948, 4.431], [0.398, 8.194, 7.981]], "O": [[9.687, 0.533, 7.284], [6.067, 5.026, 10.596], [0.717, 6.037, 2.977], [5.098, 5.21, 8.177], [0.393, 5.72, 6.396], [7.763, 5.17, 8.653], [2.696, 5.626, 9.482], [4.869, 0.679, 8.93], [6.23, 2.987, 8.872], [9.765, 6.749, 3.325], [4.213, 7.592, 8.836], [5.105, 8.168, 5.018], [11.456, 8.15, 1.764], [2.004, 10.464, 5.825], [10.323, 5.97, 0.964], [0.015, 8.939, 7.095], [4.187, 9.894, 10.063], [1.816, 3.627, 7.143], [4.047, 10.371, 7.409], [3.021, 9.423, 3.948], [1.074, 0.6, 10.926], [8.394, 0.27, 9.542], [4.237, 2.638, 10.562], [0.084, 1.081, 1.519], [7.638, 7.684, 4.521], [9.935, 8.875, 4.9], [6.355, 10.035, 8.646], [10.311, 2.807, 3.11], [6.175, 5.974, 1.459], [7.864, 3.975, 0.699], [2.963, 2.834, 0.919], [2.955, 6.032, 6.934], [10.272, 4.122, 5.079], [4.866, 8.16, 2.404], [0.185, 10.44, 0.695], [0.244, 1.712, 6.093], [9.991, 5.726, 10.15], [0.793, 7.409, 8.928], [8.789, 1.481, 0.3], [3.115, 6.866, 3.853], [0.649, 9.324, 4.301], [6.405, 1.297, 10.917], [7.523, 10.684, 0.248], [5.137, 7.794, 11.37], [9.485, 6.459, 5.941], [0.73, 1.711, 8.64], [2.547, 7.88, 10.833], [9.091, 3.327, 9.966], [7.005, 9.93, 5.978], [8.832, 9.71, 8.059], [5.241, 3.54, 1.01], [10.525, 3.322, 0.601], [9.372, 9.896, 2.087], [2.148, 4.682, 4.767], [0.627, 6.012, 11.101], [1.779, 10.875, 8.539], [7.251, 8.33, 1.31], [2.678, 1.155, 6.932], [10.869, 11.015, 9.353], [9.574, 8.924, 11.49], [1.091, 3.398, 2.217], [10.071, 4.537, 7.737], [6.92, 7.867, 7.118], [10.773, 11.062, 5.091], [9.469, 1.872, 5.076], [2.946, 4.808, 2.251]], "Si": [[9.242, 7.452, 4.676], [6.306, 4.604, 9.055], [5.442, 1.905, 9.78], [2.626, 11.091, 7.144], [7.334, 9.419, 7.526], [8.309, 9.444, 0.894], [9.25, 4.707, 9.116], [4.042, 8.302, 10.308], [4.035, 8.175, 3.794], [10.417, 0.85, 5.888], [9.468, 11.127, 8.556], [1.846, 5.012, 6.314], [11.285, 2.623, 1.855], [10.98, 6.691, 2.275], [0.739, 0.262, 9.378], [10.408, 5.185, 6.285], [2.201, 5.622, 3.448], [1.672, 6.712, 10.124], [6.605, 8.37, 5.554], [9.036, 3.062, 0.024], [10.643, 9.377, 1.147], [5.837, 7.551, 1.264], [4.868, 10.626, 8.779], [7.8, 0.512, 11.013], [1.37, 2.085, 7.191], [3.776, 6.103, 8.33], [6.373, 4.624, 0.584]]}}, "notes_on_the_results": {"known_limit": "Over the 6 cells of amorphous Si₇₉B₂₁ oxide, 3 of the 44 B atoms have only two neighbours. The learned potential's fast quench often leaves such atoms, so boron's coordination here, and the properties that depend on it, needn't be a real glass's."}, "run_times": ["melt and quench on the learned potential PET-MAD-S 1.6 (with VASP's single points, to correct its pressure), 6 runs (96 to 104 atoms): 4,156 to 9,091 s each on 4 vCPUs (AMD EPYC, Intel Xeon).", "r²SCAN+rVV10 relaxation in VASP, 6 runs (96 to 104 atoms): 273 to 1,172 s each on 16 vCPUs (AMD EPYC, Intel Xeon).", "r²SCAN response to a field in VASP, 4 runs (96 to 101 atoms): 721 to 2,018 s each on 16 vCPUs (AMD EPYC, Intel Xeon).", "r²SCAN response to a field in VASP (again, by damped steps, as the Born charges had missed their sum rule), 3 runs (96 to 101 atoms): 879 to 1,903 s each on 16 vCPUs (AMD EPYC, Intel Xeon).", "r²SCAN+rVV10 force constants in VASP, 4 runs (96 to 101 atoms): 388 to 584 s each on 16 vCPUs (AMD EPYC, Intel Xeon).", "r²SCAN+rVV10 elastic constants in VASP, 6 runs (96 to 104 atoms): 499 to 1,132 s each on 16 vCPUs (AMD EPYC, Intel Xeon).", "HSE06 levels in VASP, 4 runs (96 to 101 atoms): 123 to 170 s each on 16 vCPUs (AMD EPYC, Intel Xeon).", "r²SCAN optical spectrum in VASP, 4 runs (96 to 101 atoms): 398 to 609 s each on 16 vCPUs (AMD EPYC)."]}